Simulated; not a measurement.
{"formula": "Fe3Ga", "space_group": "Fm-3m", "property": "relaxed structure and ground state", "method": {"name": "vdW-DF-cx", "program": "VASP 6.6.1", "in_general": "The crystal is relaxed with density functional theory in VASP, a plane-wave PAW code, using vdW-DF-cx, a nonlocal van der Waals functional, with spin. DFT starts from a learned potential's guess (PET-MAD or PET-OMat) where that lies near the starting structure, and from the starting structure too where the guess goes far. A few collinear magnetic orders are tried wherever a moment survives, and the relaxation keeps the starting symmetry unless such an order lowers it. All this is at 0 K, for perfectly ordered crystals, without zero-point energy, spin–orbit coupling or a Hubbard U. VASP gives the energies, forces and stresses, and our own optimiser moves the atoms and the cell, with the stress corrected for the finite cutoff.", "caveats": ["This functional's exchange is a GGA's, which makes a magnetic insulator's gap far too narrow, or closes it. In our test rev-vdW-DF2 gave NiCl₂ 1.0 eV, where HSE06 gave 4.2.", "Fe–Ga crystals of this composition are usually body-centred cubic, and only partly ordered. This is their fully ordered form, in Fm-3m, with the same cubic axes."]}, "notes": ["This functional's exchange is a GGA's, which makes a magnetic insulator's gap far too narrow, or closes it. In our test rev-vdW-DF2 gave NiCl₂ 1.0 eV, where HSE06 gave 4.2."], "values": {"volume_Å3_per_atom": 11.46, "density_g_per_cm3": 8.59, "formation_energy_eV_per_atom": -0.106, "band_gap_eV": 0.0, "magnetic_order": "ferromagnetic", "net_spin_moment_μB_per_formula_unit": 5.96, "largest_atomic_spin_moment_μB": 2.42}, "structure": {"cell": {"a": 5.681}, "sites": [["Fe", "4a", 0, 0, 0], ["Fe", "8c", 0.25, 0.25, 0.25], ["Ga", "4b", 0.5, 0.5, 0.5]], "relaxed_in": "vdW-DF-cx", "starting_structure": "a calculated one from the Materials Project", "before_relaxation": {"space_group": "Fm-3m", "cell": {"a": 5.783}, "sites": [["Fe", "4a", 0, 0, 0], ["Fe", "8c", 0.25, 0.25, 0.25], ["Ga", "4b", 0.5, 0.5, 0.5]]}}, "notes_on_the_results": {"notes": ["Relaxed Fe₃Ga: space group Fm-3m, 4 atoms in the primitive cell, 11.46 Å³ per atom, 8.59 g/cm³", "Neighbours: Fe1 has 8 Fe at 2.46 Å and 6 Ga at 2.84 Å. Fe2 has 4 Ga at 2.46 Å and 10 Fe (4 at 2.46 and 6 at 2.84 Å). Ga has 14 Fe (8 at 2.46 and 6 at 2.84 Å).", "Formation energy: −0.106 eV per atom, from ferromagnetic bcc Fe (space group Im-3m) and α-Ga (space group Cmce).", "Magnetism: ferromagnetic, with a net moment of 5.96 μB per formula unit (μ₀M = 1.516 T). The moments within atomic spheres, whose radii are about 0.4 of each atom's shortest bond and so grow with it, are Fe1 2.42, Fe2 1.86, Ga −0.06 μB.", "This is the lowest state found from 14 collinear starts. On the structure relaxed from parallel spins, rougher runs with fewer k-points give the states these energies in meV per Fe, by the share of pairs that are opposed: parallel, 0; 1/4 of Fe1–Fe2 at 2.46 Å and half of Fe2–Fe2 at 2.84 Å, +61; 1/4 of Fe1–Fe2 at 2.46 Å and 1/3 of Fe2–Fe2 at 2.84 Å, +72. With each relaxed and with the full k-points, the best other state of short period lies 55 meV per Fe higher. An order that turns over less often, as with two layers up and two down, or unevenly, as with one spin in four, lies closer to parallel spins, at +51 meV per Fe with the full k-points, but isn't counted as the best other state. The list leaves out further states, from +95 up.", "Band gap (vdW-DF-cx): none, so it is a metal. The density of states at the Fermi level, averaged over about 0.1 eV, is 0.66 per eV per atom. Its spin polarisation is 44%, in favour of the minority spin."]}, "run_times": {"this_calculation": ["VASP, vdW-DF-cx single point, 16 runs: from 20 s (4 atoms, 5×5×5 k-mesh, spin-polarised, light settings) to 11 min (4 atoms, 8×8×8 k-mesh, spin-polarised, light settings) on 16 vCPUs, summing to 33 min.", "VASP, vdW-DF-cx single point, 2 runs (16 atoms, spin-polarised): 4.5 min (128 k-points, light settings) and 7.5 min (240 k-points) on 32 vCPUs (AMD EPYC).", "The learned potential PET-OMat, finite-difference Hessian to precondition DFT's relaxation, 6 runs: from 7 s (4 atoms) to 16 s (16 atoms) on 4 vCPUs (AMD EPYC), summing to 74 s.", "VASP, vdW-DF-cx relaxation, 3 runs (spin-polarised, 3 steps): from 80 s (4 atoms, 432 k-points) to 6.9 min (8 atoms, 256 k-points) on 16 vCPUs, summing to 12 min.", "VASP, vdW-DF-cx relaxation, 3 runs (16 atoms, spin-polarised): from 14 min (108 k-points, 3 steps) to 39 min (108 k-points, 9 steps) on 32 vCPUs, summing to 79 min.", "VASP, vdW-DF-cx single point with band energies (4 atoms, 13×13×13 k-mesh, bands at 96 k-points, spin-polarised): 1.7 min on 16 vCPUs (AMD EPYC).", "Together these used 61 vCPU-hours."]}}